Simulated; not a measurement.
{"formula": "Ba3TaN3Cl2", "space_group": "P6_3cm", "property": "band gap under pressure", "method": {"name": "r²SCAN, from cells of slightly less and more volume with the shape and atoms relaxed, at 0 K", "program": "dft", "known_error": "In our tests of r²SCAN on nine mostly stiff crystals without moments, the gap's dE/d ln V was on average 1.0 eV from the measured one and its dE/dP 7 meV per GPa, though a soft crystal's error per GPa can be many times that."}, "notes": ["The slopes leave out spin–orbit coupling, which can change them.", "The remaining notes are on the crystal's structure and ground state.", "The gap in r²SCAN is typically 20 to 30% too narrow, by our tests."], "caution": "Some of these results are doubtful; see the notes after them.", "structure": {"cell": {"a": 15.079, "c": 6.407}, "sites": [["Ba", "6c", 0.1992, 0, 0], ["Ba", "12d", 0.1595, 0.4695, 0.4308], ["Ta", "6c", 0.423, 0, 0.9657], ["N", "6c", 0.4871, 0, 0.6896], ["N", "12d", 0.1143, 0.4035, 0.0072], ["Cl", "2a", 0, 0, 0.2488], ["Cl", "4b", "1/3", "2/3", 0.1893], ["Cl", "6c", 0.2293, 0, 0.4962]], "relaxed_in": "r²SCAN", "starting_structure": "a calculated one from the Materials Project"}, "values": {"gap_slope_with_pressure_meV_per_GPa": -13.0, "gap_slope_with_log_volume_eV": 0.76, "least_direct_gap_slope_with_log_volume_eV": 0.63, "hydrostatic_bulk_modulus_GPa": 58.3}, "ground_state": {"method": "r²SCAN", "program": "dft", "energy_above_hull_meV_per_atom": 0, "band_gap_eV": 2.24, "band_gap_with_spin_orbit_eV": 2.24, "magnetic_order": "none"}, "notes_on_the_results": {"notes": ["With 2% less and more volume (steps of 0.02 in ln V), and the shape and atoms relaxed, the pressure changes by +1.23 and −1.10 GPa, which is a bulk modulus of 58.3 GPa. Each 1% of volume changes a by 0.32% and c by 0.37%.", "The r²SCAN gap changes by −16 meV when squeezed and by +14 meV when stretched, so dE/d ln V is 0.76 eV and dE/dP is −13.0 meV per GPa.", "The least direct gap changes by −13 meV when squeezed and by +12 meV when stretched, so its dE/d ln V is 0.63 eV and its dE/dP is −10.8 meV per GPa.", "A slope of under 1 eV in the volume is within the method's error, so even its sign is unsure."]}, "run_times": {"this_property": ["r²SCAN relaxation in a fixed cell, 5 runs (54 atoms, 54 k-points): from 92 s (1 step) to 3.6 min (7 steps) on 16 vCPUs, summing to 12 min.", "r²SCAN single point with band energies, 3 runs (54 atoms, 16 k-points, bands at 19 k-points): 79 to 85 s each on 16 vCPUs (Intel Xeon), summing to 4.1 min.", "Together these used 4.3 vCPU-hours."]}}